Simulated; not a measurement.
{"formula": "OsS2", "space_group": "Pa-3", "property": "the band gap in LAK, TASK, mTASK or HLE17, semilocal stand-ins for a hybrid", "method": {"name": "a meta-GGA made for gaps, starting from the crystal as relaxed in r²SCAN", "program": "VASP 6.6.1", "settings": {"functional": "HLE17"}, "run_in": "HLE17", "in_general": "Each meta-GGA is self-consistent on the ground state's structure and magnetic order, without spin–orbit coupling. In our tests against measured gaps, mean errors for s–p semiconductors and wide-gap insulators were: TASK +0.1 and −0.5 eV, mTASK +0.4 and +0.5, LAK −0.2 and −2.4, HLE17 −0.3 and −1.7, and r²SCAN −0.6 and −2.5. All were low for oxides with empty d shells, and TASK averaged −0.7 in oxides and fluorides. VASP gives the levels, and our own scripts find the band edges. Any check in GPAW calls Libxc through a wrapper of our own for LAK and HLE17, and makes some of its PAW files afresh.", "caveats": ["HLE17's authors scaled its exchange and correlation empirically, partly to match semiconductors' measured band gaps, and this crystal may have been among those used."]}, "structure": {"cell": {"a": 5.638}, "sites": [["Os", "4a", 0, 0, 0], ["S", "8c", 0.385, 0.385, 0.385]], "relaxed_in": "r²SCAN", "starting_structure": "a measured one from the Crystallography Open Database"}, "values": {"band_gap_in_HLE17_in_eV": 0.41, "excess_of_the_least_direct_gap_over_the_band_gap_in_HLE17_in_eV": 0.3}, "notes_on_the_results": {"notes": ["Band gap in HLE17, by VASP, on the structure that r²SCAN gave: 0.41 eV, indirect, from a point near k = (0.45, 0, 0) to Γ. The least direct gap is 0.70 eV, at Γ. Here k is in the reciprocal axes of the conventional cell.", "Band gap in r²SCAN itself, by our DFT code in the ground state: 0.15 eV, indirect, from a point near k = (0.45, 0, 0) to Γ."]}, "run_times": {"this_calculation": ["VASP, HLE17 ground state and band-edge search (12 atoms, 5×5×5 k-mesh): 3.3 min on 16 vCPUs (AMD EPYC)."]}}